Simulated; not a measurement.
{"formula": "SrCaAl", "space_group": "Cmcm", "property": "optical response and colour of a metal", "method": {"name": "r²SCAN", "program": "dft", "known_error": "In our tests on 21 metals, its reflectance near 633 nm missed the measured one by 4 percentage points in the median, but by 19 to 28 in copper, TiN and AuAl₂, and in an earlier test by 38 in VN."}, "notes": ["The spectrum is that of independent particles, without local fields or spin–orbit coupling. The free electrons' damping isn't calculated, but taken as 0.1 eV. The transitions between bands are smeared by 0.1 eV, and their lifetimes, which would smooth peaks and dips, are left out.", "A reflectance is a flat surface's at normal incidence, and the colour is that of its mirror reflection in daylight. They and ε are means over polarisations. The film is free-standing and has that mean ε, and the sunlight is AM1.5G. The sphere is far smaller than the wavelength, and a value for a range is a mean over photon energy.", "These are the figures of the magnetic order that is given, and can change much with that order. The plasma energy and colour can be far off if the moments are false.", "The lowest plasmon is taken as the first energy at which ε₁ rises through zero with an ε₂ under 2, or under 5 if that zero is sharp. The strongest peak of energy loss can lie far higher. Over 8 eV ε₁ often grazes zero, so the plasmon can be many eV wide, and another zero could have counted. Its energy hasn't been tested against measurement."], "caution": "The crystal's structure or ground state is in some doubt; see the notes after the results.", "structure": {"cell": {"a": 4.544, "b": 22.837, "c": 4.412}, "sites": [["Sr", "4c", 0, 0.1853, 0.25], ["Ca", "4c", 0, 0.4318, 0.25], ["Al", "4c", 0, 0.033, 0.25]], "relaxed_in": "r²SCAN", "starting_structure": "a calculated one from the Alexandria database"}, "values": {"unscreened_plasma_energy_of_free_electrons_eV": 2.79, "least_unscreened_plasma_energy_over_polarisations_eV": 2.23, "polarisation_of_plasmon_and_onset": "along a", "lowest_plasmon_eV": 9.7, "interband_onset_eV": null, "reflectance_percent": {"450 nm": 54, "550 nm": 58, "633 nm": 60, "650 nm": 61}, "permittivity_at_633_nm": {"ε1": -6.5, "ε2": 9.6}, "interband_ε2": {"0.5 eV": 36, "0.75 eV": 48, "1 eV": 28, "1.25 eV": 19, "1.5 eV": 14, "2 eV": 9.2, "3 eV": 3.8, "5 eV": 3.4}, "plasmonic_quality_−ε1/ε2_at_633_nm": 0.67, "colour_CIELAB": {"L*": 80, "a*": 1, "b*": 3, "C*": 4}, "sunlight_absorbed_by_an_opaque_piece_percent": 40, "daylight_through_a_10_nm_film_percent": 46, "width_of_hyperbolic_range_eV": 0.0, "absorption_of_a_small_sphere_in_water_um2_per_um3": {"400 to 700 nm": 43, "700 to 1350 nm": 7.8}, "mean_interband_ε2_from_800_to_2500_nm": 29}, "ground_state": {"method": "r²SCAN", "program": "dft", "energy_above_hull_meV_per_atom": 39, "magnetic_order": "ferromagnetic", "kind_of_order_is_decided_in_this_method": false}, "notes_on_the_results": {"notes": ["The free electrons' plasma energy is 2.79 eV (3.4 along a, 2.2 along b and 2.7 along c). The plasmon is given for light polarised along a, where the crystal conducts best. That polarisation's ε₁ first rises through zero at 4.10 eV, but with an ε₂ of 2.9 that is too damped to count as a plasmon. With such a loss a zero counts only if its width is under a fifth of its energy, and this one's width is 3.77 eV. The lowest zero that is sharp, or has little loss, is the plasmon at 9.70 eV.", "Up to 8 eV, the mean ε₂ of the transitions between bands has local peaks of 47 at 0.7 eV and 3.6 at 5.2 eV. For light polarised along a, the ε₂ of the transitions between bands is already over 1 at 0.3 eV, the lowest energy that is looked at, so no onset is given. A clear window, in which it stays under 1 just above the plasmon, is looked for only where the plasmon lies under 5 eV.", "At 633 nm, depending on the polarisation, it reflects 58% along a, 60% along b and 61% along c, a contrast of 2 points by the unrounded values.", "Between 0.5 and 5 eV, a small sphere of it in water absorbs with its most prominent peak at 3.21 eV, where its cross-section for each volume is 99 μm² per μm³ and ε is −2.5 + 2.9i for the polarisation that absorbs most. The sphere's plasmon needs ε₁ near −3.5 and a small ε₂.", "From 4.10 eV to 5.19 eV, ε₁ is negative for one polarisation and positive for another, and that is the widest of several such stretches. But to count as hyperbolic it has to be larger in size than ε₂ in both, and no such range is 0.05 eV wide. Within that stretch it comes nearest at 4.71 eV, where ε is 0.35 + 2.8i along a, −0.24 + 3.2i along b and −0.39 + 3.1i along c.", "The remaining notes are on the crystal's structure and ground state.", "The magnetic order is undecided, since no order with opposed spins was tried. DFT often gives a metal weak moments that the real one lacks, so this one's may not be real."]}, "run_times": {"this_property": ["r²SCAN single point with independent-particle optics (6 atoms, 432 k-points, 216-point k-mesh for the optics, 105 bands, k·p interpolation between the k-points, spin-polarised): 79 s on 16 vCPUs (AMD EPYC)."]}}